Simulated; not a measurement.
{"formula": "La3Cu3Sb4", "space_group": "I-43d", "property": "point defect", "of": {"defect": "Te on Sb's site"}, "method": {"name": "r²SCAN supercell at one k-point, searched from several starting structures in PBEsol, corrected for its size, and set against HSE06's band edges", "program": "VASP 6.6.1, with our DFT code for the band edges and the permittivity, and pydefect 0.10.1 for the correction"}, "notes": ["Only the nearest neighbours are listed, so longer bonds may be left out."], "caution": "Some of these results are doubtful; see the notes after them.", "values": {"host_band_gap_eV": 0.54, "stable_charges": [1, 0], "transition_levels": [{"charges": "+1/0", "above_valence_band_eV": 0.53, "below_conduction_band_eV": 0.01, "kind": "shallow donor"}], "formation_energy_with_fermi_level_at_valence_band_top_eV": {"+1": 0.27, "0": 0.8}, "formation_energy_with_fermi_level_in_mid_gap_eV": 0.53, "growth_for_these_energies": {"favours_the_defect": "most", "chemical_potentials_from_elements_at_0_K_eV": {"Te": -1.39, "Sb": -0.32}, "in_equilibrium_with": ["elemental Cu", "solid LaSb from the Materials Project", "solid LaSbTe from the Materials Project"]}}, "structure": {"cell": {"a": 9.888}, "sites": [["La", "12a", 0.375, 0, 0.25], ["Cu", "12b", 0.875, 0, 0.25], ["Sb", "16c", 0.0779, 0.0779, 0.0779]], "relaxed_in": "r²SCAN", "starting_structure": "a calculated one from the Materials Project"}, "ground_state": {"method": "r²SCAN", "program": "our DFT code", "energy_above_hull_meV_per_atom": 0, "magnetic_order": "none"}, "notes_on_the_results": {"notes": ["Charges from +1 to −1 were calculated, in a supercell of 60 atoms whose images lie 9.9 Å apart. There, at one mean-value k-point, away from Γ, VASP relaxed ten defect structures with PBEsol, and then, with r²SCAN, the best at each charge that the defect held. A relaxation stops, often at its first step in the second functional, once it is predicted to gain under 4 meV more in the first or 8 meV in the second, and that gain is counted. One that runs out of steps may have up to 50 meV left. The size correction (after Kumagai and Oba) uses a static permittivity of 25, from our DFT code's perturbation theory with r²SCAN. That functional gives this crystal a direct gap of only 0.43 eV, so the permittivity is a rough one, from a coarse k-mesh that avoids the points of high symmetry.", "Aligned by the mean electrostatic potential, HSE06's valence-band top lies 0.15 eV below r²SCAN's, and its conduction-band bottom 0.02 eV below r²SCAN's, whose gap is 0.41 eV with the supercell's settings. These values leave out spin–orbit coupling, which narrows the ground state's gap by 0.10 eV. Unless it is said below, a deep level stays put while those edges move, so its depth changes by that edge's shift.", "The level (+1/0) is shallow: no deeper state of its electron was found by a search that began in PBEsol, and a hydrogen-like model with a calculated band mass of 0.29 free-electron masses binds it by under 0.01 eV.", "At a charge of +1, it has 3 Cu at 2.80 Å and 6 La at 3.36 to 3.53 Å, where Sb had 3 Cu at 2.74 Å and 6 La at 3.36 to 3.48 Å.", "Much of the conduction-band bottom lies on La, whose 4f levels r²SCAN misplaces, so the defect's levels are less sure than usual. At a charge of −1 the extra electrons spread widely from each of the search's usual starting structures that settled in PBEsol, whose conduction band lies too low. So four distorted starting structures were relaxed again at a k-point where that band lies 0.36 eV higher. None gave a settled structure with those electrons localised in the gap. A DX centre isn't ruled out.", "The remaining notes are on the crystal's structure and ground state.", "The ground state's band edges weren't searched for again with spin–orbit coupling, so its gap with that may be too wide.", "In r²SCAN, a gap as narrow as this crystal's is often half the real one, or less."], "on_the_method": {"known_error": "Twenty donors' levels were 0.15 eV from measured ones on average, but the seven deeper than 0.1 eV were 0.4 off and the worst 1.4; formation energies were 0.5 eV off for Schottky and Frenkel pairs, nearly all in halides, and a like calculation of neutral oxygen vacancies was 0.8 eV off."}}, "run_times": {"this_property": ["Our DFT code, r²SCAN single point (20 atoms, 3×3×3 k-mesh): 12 s on 4 vCPUs (Intel Xeon 6975P-C).", "Our DFT code, HSE06 single point with band energies (20 atoms, 32 k-points, bands at 1 k-point): 5.2 min on 16 vCPUs (Intel Xeon).", "Our DFT code, r²SCAN single point with band energies (20 atoms, 4×4×4 k-mesh, bands at 4 k-points): 39 s on 4 vCPUs (Intel Xeon).", "Our DFT code, r²SCAN DFPT permittivity and Born charges with their ground state (20 atoms, 3×3×3 k-mesh): 15 min on 16 vCPUs (Intel Xeon).", "Our DFT code, r²SCAN DFPT Γ-point phonons with their ground state (20 atoms, 3×3×3 k-mesh): 24 min on 16 vCPUs (AMD EPYC).", "pydefect, finite-size charge corrections, 9 runs: 2 to 3 s each on 4 vCPUs (AMD EPYC), summing to 22 s.", "Its runs, timed or not, include those on the perfect crystal, and any on an element, but not those behind its hull of competing phases."]}}